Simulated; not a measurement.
{"subject": "A step of wet etching: the Si–H bond of Si(OSiH₃)(SiH₃)(OH)–H, attacked in water by HF, with 3 further water molecules", "context": "The cluster is a free molecule that stands for one site of silicon with oxygen, with no lattice to hold it. The etchant is met in dilute HF. Clusters and etchants are crossed systematically, so this needn't be a workable etch, and one step's rate isn't a film's etch rate.", "cluster_smiles": "O[Si:1]([SiH3])(O[SiH3])[H:2]", "etchant_smiles": "[FH:3]", "numbered_atoms": "1 is the centre, 2 leaves it, and 3 or an atom like it attacks. Protons on N, O, S and halogens are free to move, so the names are of the starting forms.", "total_charge": 0, "method": {"search": "A learned potential (OrbMol-v2), with a correction for the solvent that we fitted to DFT, searched at random for the complexes, intermediates and saddles, with protons passing directly or by way of the other molecules. It kept only paths on which the named etchant breaks the named bond, though a water may bind the centre too, and which leave the cluster's other bonds whole. So an attack by another of the molecules, on another bond or on a capping group may be faster. Most of that search ran on a quicker network that we taught to copy the potential, which then refined the lowest. All structures are closed shells, so no path by way of radicals, or of the solid's own electrons and holes, was searched.", "structures_and_vibrations": "B3LYP-D4 in PySCF, in a C-PCM continuum of water with SMD's radii (but at least 2 Å for metals), then converged the lowest candidates, followed each saddle downhill to both its ends by relaxations in short steps, and gave the vibrations, by differences of its forces. Its basis is def2-SVP on H to F, and def2-TZVP on heavier atoms without the main groups' f functions, with diffuse functions on N, chalcogens and halogens. Every structure, vibration and energy here is from DFT or beyond. ", "energies": "Final energies are single points by PySCF, in the def2-TZVPD basis with density fitting, in SMD's continuum of water at 25 °C, with SMD18's radii for Br and I and at least 2 Å for each metal. Elements past Kr have def2's scalar-relativistic core potentials, and there is no other relativity, no spin–orbit coupling and no counterpoise correction. The second continuum is C-PCM, with 1.2 times the van der Waals radii (1.32 Å for H, and at least 2.4 Å for metals) and no surface tensions. The values in a vacuum are on the same structures. There most ions with two or more negative charges don't bind their last electrons, which only the basis holds in. CCSD(T) is a composite estimate of its basis limit in a vacuum, with ωB97M-V's solvation energy added: Hartree–Fock in quadruple zeta, MP2's correlation extrapolated from triple and quadruple zeta (both by PySCF), and Psi4's DLPNO-CCSD(T) less its local MP2 in triple zeta, with its normal cut-offs, but for a tight one on pairs and looser ones on triples. The bases are jun-cc-pV(n+d)Z for H, B to F and Al to Cl, cc-pwCVnZ for the d block, and aug-cc-pwCVnZ less its highest diffuse shell for the heavier p block, with core potentials from Cu on. The d block's outer cores and the heavier p block's d shells are correlated, and other cores are frozen. On 14 small reactions of ours, the local approximation was 0.014 eV (0.6% of their mean size) from canonical CCSD(T) on average, and at most 0.04 eV (3%), and bound every complex a little too weakly.", "charges_and_bond_orders": "Charges, Wiberg's bond orders (both in intrinsic atomic orbitals) and frontier levels are ωB97M-V's in SMD. Atoms are numbered by their lines in that point's own structure, and angles are in degrees.", "free_energies": "A free energy adds to each method's energy the zero-point and thermal terms of a rigid rotor and harmonic oscillator, with Grimme's free-rotor entropy for soft modes, at 1 mol/L. Each state is the lowest arrangement that was found for it, with no symmetry number or entropy of conformers, so values are for one bond. Changes of conformer and of hydrogen bonds, the moves of protons away from an intermediate's centre or within the reactants' and products' complexes, and a metal's uptake of water are all taken to be fast.", "barriers_and_rates": "The barrier is the largest rise in free energy along the path, from the separate reactants, their complex, or any intermediate that is reached before that rise's top. B3LYP-D4, with estimated thermal terms, judges which minima off the path are so reached. But where such a minimum seemed deep enough to raise the barrier, and its way in lay within about 30 kJ/mol of that top, ωB97M-V at 25 °C settles it for all methods. Every method's barrier is along the path that is lowest by ωB97M-V, which needn't be its own lowest. Rates are Eyring's, with no tunnelling or recrossing. The continuum is that of pure water at 25 °C at every temperature, which is a rough stand-in for a hot or concentrated bath, and its own entropy is counted in the energy. Bringing molecules together costs a gas's entropy here, so a barrier from the separate reactants probably grows too fast with temperature, by roughly 15 kJ/mol in 100 K, and these rates give no reliable activation energy."}, "known_errors": "These calculations missed their check against measurements, in every method. On 31 measured rates of molecules in water, ωB97M-V's barriers are 13 kJ/mol (17%) off on average, which is over a hundredfold in rate. It orders 49 of 53 clearly different pairs of molecules' rates rightly, but its differences are about as far off as the measured ones are large. Against 19 etch rates of Si, Ge and their compounds, each taken as one site's barrier, it's 27 kJ/mol (30%) off, and orders only 16 of 21 clear pairs rightly, so it doesn't predict selectivities. Its 22 activation energies are 30 kJ/mol (51%) too low on average. No molecule tested an oxidation, fluoride's attack on Si, or any bond of Si or Ge but Si–O, and nothing tested HfO₂, ZrO₂, a low-k film or any III–V compound but AlN. For Si–Si and Si–H bonds, ωB97M-V's barriers are 4 kJ/mol (5%) off on average against five etch rates of silicon, in baths with no oxidant. In our own tests, three new searches in place of the one, with an earlier and less thorough way of following them up, moved 102 barriers by 4 kJ/mol (6%) on average, 13 of them by over 10, and by at most 26. Converging and vibrating the structures again in a triple-zeta basis on every atom moved 21 smaller cases' barriers by 1.2 kJ/mol (1.4%) on average, and by at most 4. The forces leave out the grid's response. Adding it, on a finer grid, moved 34 structures' free energies by 0.3 kJ/mol on average (0.4% of a typical barrier), and by at most 3.", "separate_reactants": {"about": "The zero of every level is the cluster alone at 1 mol/L, and the etchant together with its waters at 1 mol/L, each in the continuum.", "cluster": {"centre": "Si2", "centre's_charge": 1.25, "centre's_neighbours": [{"atoms": "Si2–H7", "group": "H, which leaves", "length_ang": 1.478, "bond_order": 0.89, "charge": -0.18}, {"atoms": "Si2–O1", "group": "OH", "length_ang": 1.656, "bond_order": 0.76, "charge": -0.91, "hydrogen_bonds_accepted": 0, "angle_from_the_leaving_atom": 104}, {"atoms": "Si2–Si3", "group": "SiH₃", "length_ang": 2.353, "bond_order": 0.93, "charge": 0.3, "angle_from_the_leaving_atom": 114}, {"atoms": "Si2–O4", "group": "O(Si)", "length_ang": 1.643, "bond_order": 0.72, "charge": -1.02, "hydrogen_bonds_accepted": 0, "angle_from_the_leaving_atom": 107}], "highest_filled_eV": -9.76, "lowest_empty_eV": 0.851}, "etchant_with_its_waters": {"molecules": "HF + 3 H₂O", "highest_filled_eV": -11.694}}, "mechanism": "associative: the centre takes a new group, and the bond breaks afterwards", "lowest_path_found": [{"point": "the reactants' complex", "molecules": "Si₃H₈O₂ + HF + 3 H₂O", "free_energy_at_25_C_kJ_per_mol": {"ωB97M-V": 21.5, "PBE0-D3(BJ)": 15.6, "r²SCAN-D4": 16.8, "LC-ωPBE-D3(BJ)": 19.7, "CCSD(T)": 24.2, "ωB97M-V in C-PCM": 22.9}, "energy_without_thermal_terms_by_ωB97M-V_kJ_per_mol": -30.2, "centre": "Si2", "centre's_charge": 1.23, "centre's_neighbours": [{"atoms": "Si2–H6", "group": "H, which leaves", "length_ang": 1.479, "bond_order": 0.89, "charge": -0.17}, {"atoms": "Si2–O1", "group": "OH", "length_ang": 1.653, "bond_order": 0.76, "charge": -0.9, "hydrogen_bonds_accepted": 1, "angle_from_the_leaving_atom": 106}, {"atoms": "Si2–Si3", "group": "SiH₃", "length_ang": 2.352, "bond_order": 0.93, "charge": 0.31, "angle_from_the_leaving_atom": 114}, {"atoms": "Si2–O4", "group": "O(Si)", "length_ang": 1.646, "bond_order": 0.72, "charge": -1.01, "hydrogen_bonds_accepted": 0, "angle_from_the_leaving_atom": 107}], "imaginary_modes_counted_as_real_per_cm": ["8i"]}, {"point": "saddle 1", "what": "Between the two ends of its descents, Si2–F7 forms, H18 moves from O10 to O1, H22 moves from F7 to O9 and H24 moves from O9 to O10.", "unstable_mode_per_cm": "541i", "that_mode_mostly_changes": ["O10–H24", "O9–H24"], "free_energy_at_25_C_kJ_per_mol": {"ωB97M-V": 55.8, "PBE0-D3(BJ)": 56.7, "r²SCAN-D4": 48.2, "LC-ωPBE-D3(BJ)": 57.1, "CCSD(T)": 69.2, "ωB97M-V in C-PCM": 65.8}, "energy_without_thermal_terms_by_ωB97M-V_kJ_per_mol": 0.5, "centre": "Si2", "centre's_charge": 1.26, "centre's_neighbours": [{"atoms": "Si2–H6", "group": "H, which leaves", "length_ang": 1.481, "bond_order": 0.86, "charge": -0.21}, {"atoms": "Si2–O1", "group": "OH", "length_ang": 1.696, "bond_order": 0.67, "charge": -0.87, "hydrogen_bonds_accepted": 1, "angle_from_the_leaving_atom": 117}, {"atoms": "Si2–Si3", "group": "SiH₃", "length_ang": 2.355, "bond_order": 0.91, "charge": 0.28, "angle_from_the_leaving_atom": 123}, {"atoms": "Si2–O4", "group": "O(Si)", "length_ang": 1.744, "bond_order": 0.57, "charge": -1.04, "hydrogen_bonds_accepted": 0, "angle_from_the_leaving_atom": 93}, {"atoms": "Si2–F7", "group": "F", "length_ang": 1.925, "bond_order": 0.32, "charge": -0.64, "hydrogen_bonds_accepted": 1, "angle_from_the_leaving_atom": 84}], "other_changing_bonds": [{"atoms": "O1–H18", "length_ang": 1.566, "bond_order": 0.17}, {"atoms": "F7–H22", "length_ang": 1.499, "bond_order": 0.16}, {"atoms": "O9–H24", "length_ang": 1.187, "bond_order": 0.44}, {"atoms": "O10–H18", "length_ang": 1.021, "bond_order": 0.67}, {"atoms": "O10–H24", "length_ang": 1.233, "bond_order": 0.4}]}, {"point": "intermediate 1", "what": "an adduct", "molecules": "Si₃H₉O₂F + 3 H₂O", "free_energy_at_25_C_kJ_per_mol": {"ωB97M-V": 15.7, "PBE0-D3(BJ)": 24.0, "r²SCAN-D4": 20.7, "LC-ωPBE-D3(BJ)": 21.8, "CCSD(T)": 21.2, "ωB97M-V in C-PCM": 17.7}, "energy_without_thermal_terms_by_ωB97M-V_kJ_per_mol": -43.5, "centre": "Si2", "centre's_charge": 1.25, "centre's_neighbours": [{"atoms": "Si2–H6", "group": "H, which leaves", "length_ang": 1.476, "bond_order": 0.87, "charge": -0.2}, {"atoms": "Si2–O1", "group": "OH₂", "length_ang": 2.145, "bond_order": 0.28, "charge": -0.74, "hydrogen_bonds_accepted": 0, "angle_from_the_leaving_atom": 81}, {"atoms": "Si2–Si3", "group": "SiH₃", "length_ang": 2.345, "bond_order": 0.93, "charge": 0.32, "angle_from_the_leaving_atom": 123}, {"atoms": "Si2–O4", "group": "O(Si)", "length_ang": 1.657, "bond_order": 0.7, "charge": -1.02, "hydrogen_bonds_accepted": 0, "angle_from_the_leaving_atom": 116}, {"atoms": "Si2–F7", "group": "F", "length_ang": 1.698, "bond_order": 0.5, "charge": -0.64, "hydrogen_bonds_accepted": 0, "angle_from_the_leaving_atom": 96}]}, {"point": "saddle 2", "what": "Between the two ends of its descents, Si2–H6 breaks, H19 moves from O8 to H6, H22 moves from O1 to O9 and H23 moves from O9 to O8.", "unstable_mode_per_cm": "851i", "that_mode_mostly_changes": ["H6–H19", "O8–H19"], "free_energy_at_25_C_kJ_per_mol": {"ωB97M-V": 69.5, "PBE0-D3(BJ)": 65.5, "r²SCAN-D4": 49.6, "LC-ωPBE-D3(BJ)": 74.2, "CCSD(T)": 79.4, "ωB97M-V in C-PCM": 76.4}, "energy_without_thermal_terms_by_ωB97M-V_kJ_per_mol": 21.2, "centre": "Si2", "centre's_charge": 1.41, "centre's_neighbours": [{"atoms": "Si2–H6", "group": "H, which leaves", "length_ang": 1.684, "bond_order": 0.42, "charge": -0.29}, {"atoms": "Si2–O1", "group": "OH", "length_ang": 1.677, "bond_order": 0.71, "charge": -0.89, "hydrogen_bonds_accepted": 1, "angle_from_the_leaving_atom": 87}, {"atoms": "Si2–Si3", "group": "SiH₃", "length_ang": 2.343, "bond_order": 0.89, "charge": 0.31, "angle_from_the_leaving_atom": 82}, {"atoms": "Si2–O4", "group": "O(Si)", "length_ang": 1.666, "bond_order": 0.68, "charge": -1.02, "hydrogen_bonds_accepted": 0, "angle_from_the_leaving_atom": 88}, {"atoms": "Si2–F7", "group": "F", "length_ang": 1.729, "bond_order": 0.47, "charge": -0.63, "hydrogen_bonds_accepted": 1, "angle_from_the_leaving_atom": 177}], "other_changing_bonds": [{"atoms": "H6–H19", "length_ang": 1.046, "bond_order": 0.33}, {"atoms": "O8–H19", "length_ang": 1.18, "bond_order": 0.47}, {"atoms": "O8–H23", "length_ang": 1.026, "bond_order": 0.66}, {"atoms": "O9–H23", "length_ang": 1.559, "bond_order": 0.18}]}, {"point": "the products' complex", "molecules": "Si₃H₇O₂F + H₂ + 3 H₂O", "free_energy_at_25_C_kJ_per_mol": {"ωB97M-V": -87.5, "PBE0-D3(BJ)": -78.4, "r²SCAN-D4": -89.5, "LC-ωPBE-D3(BJ)": -81.6, "CCSD(T)": -87.5, "ωB97M-V in C-PCM": -87.5}, "energy_without_thermal_terms_by_ωB97M-V_kJ_per_mol": -120.2, "centre": "Si2", "centre's_charge": 1.57, "centre's_neighbours": [{"atoms": "Si2–H6", "group": "H₂, which leaves", "length_ang": 3.838, "bond_order": 0, "charge": 0.01}, {"atoms": "Si2–O1", "group": "OH", "length_ang": 1.628, "bond_order": 0.8, "charge": -0.91, "hydrogen_bonds_accepted": 1}, {"atoms": "Si2–Si3", "group": "SiH₃", "length_ang": 2.334, "bond_order": 0.92, "charge": 0.33}, {"atoms": "Si2–O4", "group": "O(Si)", "length_ang": 1.626, "bond_order": 0.74, "charge": -1.01, "hydrogen_bonds_accepted": 0}, {"atoms": "Si2–F7", "group": "F", "length_ang": 1.625, "bond_order": 0.61, "charge": -0.59, "hydrogen_bonds_accepted": 0}], "imaginary_modes_counted_as_real_per_cm": ["38i"]}], "barrier": {"at_25_C_kJ_per_mol": {"ωB97M-V": 69.5, "PBE0-D3(BJ)": 65.5, "r²SCAN-D4": 49.6, "LC-ωPBE-D3(BJ)": 74.2, "CCSD(T)": 79.4, "ωB97M-V in C-PCM": 76.4}, "range_over_the_methods_kJ_per_mol": 29.8, "that_range_as_percent_of_ωB97M-V's_barrier": 43, "by_ωB97M-V_it_runs": "from the separate reactants to saddle 2", "its_parts_by_ωB97M-V_kJ_per_mol": {"energy_in_a_vacuum": 20.4, "the_continuum": 0.7, "zero_point_energy": -1.3, "thermal_enthalpy": 0.1, "minus_T_times_entropy": 49.6}, "the_same_rise_by_the_structures'_B3LYP-D4_kJ_per_mol": 82.1}, "rates": [{"celsius": 25, "barrier_by_ωB97M-V_kJ_per_mol": 69.5, "log10_of_the_rate_per_second_with_1_mol_per_L_of_etchant": {"ωB97M-V": 0.6, "PBE0-D3(BJ)": 1.3, "r²SCAN-D4": 4.1, "LC-ωPBE-D3(BJ)": -0.2, "CCSD(T)": -1.1, "ωB97M-V in C-PCM": -0.6}, "log10_of_the_dilute_rate_constant_from_the_separate_reactants_by_ωB97M-V_L_per_mol_s": 0.6}, {"celsius": 80, "barrier_by_ωB97M-V_kJ_per_mol": 79.1, "log10_of_the_rate_per_second_with_1_mol_per_L_of_etchant": {"ωB97M-V": 1.2, "PBE0-D3(BJ)": 1.7, "r²SCAN-D4": 4.1, "LC-ωPBE-D3(BJ)": 0.5, "CCSD(T)": -0.3, "ωB97M-V in C-PCM": 0.1}}], "another_path": {"mechanism": "associative: the centre takes a new group, and the bond breaks afterwards", "points": ["the reactants' complex", {"point": "saddle 3", "what": "Between the two ends of its descents, Si2–F7 forms, H18 moves from F7 to O9 and H21 moves from O9 to O8.", "unstable_mode_per_cm": "495i", "that_mode_mostly_changes": ["O8–H21", "O9–H21"], "free_energy_at_25_C_kJ_per_mol": {"ωB97M-V": 45.9, "PBE0-D3(BJ)": 45.9, "r²SCAN-D4": 37.5, "LC-ωPBE-D3(BJ)": 46.8, "CCSD(T)": 60.0, "ωB97M-V in C-PCM": 55.4}, "energy_without_thermal_terms_by_ωB97M-V_kJ_per_mol": -9.5, "centre": "Si2", "centre's_charge": 1.24, "centre's_neighbours": [{"atoms": "Si2–H6", "group": "H, which leaves", "length_ang": 1.482, "bond_order": 0.86, "charge": -0.21}, {"atoms": "Si2–O1", "group": "OH", "length_ang": 1.701, "bond_order": 0.67, "charge": -0.87, "hydrogen_bonds_accepted": 1, "angle_from_the_leaving_atom": 118}, {"atoms": "Si2–Si3", "group": "SiH₃", "length_ang": 2.349, "bond_order": 0.92, "charge": 0.31, "angle_from_the_leaving_atom": 122}, {"atoms": "Si2–O4", "group": "O(Si)", "length_ang": 1.73, "bond_order": 0.58, "charge": -1.05, "hydrogen_bonds_accepted": 0, "angle_from_the_leaving_atom": 94}, {"atoms": "Si2–F7", "group": "F", "length_ang": 1.951, "bond_order": 0.32, "charge": -0.64, "hydrogen_bonds_accepted": 1, "angle_from_the_leaving_atom": 84}], "other_changing_bonds": [{"atoms": "F7–H18", "length_ang": 1.499, "bond_order": 0.16}, {"atoms": "O8–H21", "length_ang": 1.221, "bond_order": 0.41}, {"atoms": "O9–H21", "length_ang": 1.196, "bond_order": 0.43}]}, {"point": "intermediate 2", "what": "an adduct", "molecules": "Si₃H₈O₂F⁻ + H₃O⁺ + 2 H₂O", "free_energy_at_25_C_kJ_per_mol": {"ωB97M-V": 40.3, "PBE0-D3(BJ)": 39.6, "r²SCAN-D4": 35.5, "LC-ωPBE-D3(BJ)": 41.6, "CCSD(T)": 49.9, "ωB97M-V in C-PCM": 49.3}, "energy_without_thermal_terms_by_ωB97M-V_kJ_per_mol": -21.5, "centre": "Si2", "centre's_charge": 1.28, "centre's_neighbours": [{"atoms": "Si2–H6", "group": "H, which leaves", "length_ang": 1.491, "bond_order": 0.83, "charge": -0.23}, {"atoms": "Si2–O1", "group": "OH", "length_ang": 1.703, "bond_order": 0.67, "charge": -0.87, "hydrogen_bonds_accepted": 1, "angle_from_the_leaving_atom": 118}, {"atoms": "Si2–Si3", "group": "SiH₃", "length_ang": 2.356, "bond_order": 0.9, "charge": 0.28, "angle_from_the_leaving_atom": 122}, {"atoms": "Si2–O4", "group": "O(Si)", "length_ang": 1.832, "bond_order": 0.47, "charge": -1.0, "hydrogen_bonds_accepted": 1, "angle_from_the_leaving_atom": 90}, {"atoms": "Si2–F7", "group": "F", "length_ang": 1.77, "bond_order": 0.44, "charge": -0.67, "hydrogen_bonds_accepted": 0, "angle_from_the_leaving_atom": 89}], "imaginary_modes_counted_as_real_per_cm": ["46i"]}, {"point": "saddle 4", "what": "Between the two ends of its descents, Si2–H6 breaks and H19 moves from O8 to H6.", "unstable_mode_per_cm": "709i", "that_mode_mostly_changes": ["O8–H19", "H6–H19"], "free_energy_at_25_C_kJ_per_mol": {"ωB97M-V": 69.9, "PBE0-D3(BJ)": 63.8, "r²SCAN-D4": 47.7, "LC-ωPBE-D3(BJ)": 74.9, "CCSD(T)": 78.5, "ωB97M-V in C-PCM": 74.2}, "energy_without_thermal_terms_by_ωB97M-V_kJ_per_mol": 14.5, "centre": "Si2", "centre's_charge": 1.44, "centre's_neighbours": [{"atoms": "Si2–H6", "group": "H, which leaves", "length_ang": 1.729, "bond_order": 0.35, "charge": -0.27}, {"atoms": "Si2–O1", "group": "OH", "length_ang": 1.675, "bond_order": 0.71, "charge": -0.87, "hydrogen_bonds_accepted": 1, "angle_from_the_leaving_atom": 86}, {"atoms": "Si2–Si3", "group": "SiH₃", "length_ang": 2.339, "bond_order": 0.9, "charge": 0.32, "angle_from_the_leaving_atom": 79}, {"atoms": "Si2–O4", "group": "O(Si)", "length_ang": 1.676, "bond_order": 0.67, "charge": -1.0, "hydrogen_bonds_accepted": 1, "angle_from_the_leaving_atom": 88}, {"atoms": "Si2–F7", "group": "F", "length_ang": 1.703, "bond_order": 0.5, "charge": -0.63, "hydrogen_bonds_accepted": 0, "angle_from_the_leaving_atom": 177}], "other_changing_bonds": [{"atoms": "H6–H19", "length_ang": 0.983, "bond_order": 0.41}, {"atoms": "O8–H19", "length_ang": 1.263, "bond_order": 0.4}], "other_imaginary_modes_counted_as_real_per_cm": ["15i"]}, "the products' complex"], "barrier_at_25_C_kJ_per_mol": {"ωB97M-V": 69.9, "PBE0-D3(BJ)": 63.8, "r²SCAN-D4": 47.7, "LC-ωPBE-D3(BJ)": 74.9, "CCSD(T)": 78.5, "ωB97M-V in C-PCM": 74.2}}, "net_reaction": {"about": "That bond's reaction with the neutral reagent, between separate molecules in the continuum with no explicit water, each at 1 mol/L but for water, which is pure. Against eight measured equilibria, ωB97M-V's net reactions are 28 kJ/mol (109%) too favourable for the four in which HF replaces a borate's OH, and 6 (47%) off on average for the rest. Against the NBS tables (Wagman et al., J. Phys. Chem. Ref. Data 11, Suppl. 2, 1982), ωB97M-V in SMD hydrates a lone HF 14 kJ/mol (43%) too weakly, and a water 4 kJ/mol (16%) too strongly, which by itself makes the side with HF too high.", "smiles": "F + O[SiH]([SiH3])O[SiH3] >> O[Si](F)([SiH3])O[SiH3] + [H][H]", "free_energy_at_25_C_kJ_per_mol": {"ωB97M-V": -127.2, "PBE0-D3(BJ)": -116.9, "r²SCAN-D4": -134.1, "LC-ωPBE-D3(BJ)": -120.7, "CCSD(T)": -125.9, "ωB97M-V in C-PCM": -132.3}, "energy_without_thermal_terms_by_ωB97M-V_kJ_per_mol": -122.3}, "starts_in_the_search": 9219, "series": ["Si(SiH₃)(OH)R–H, in which what changes is the group R on the centre", "Si(OSiH₃)(SiH₃)(OH)–H with each etchant"], "structures_ang": {"the separate cluster": ["O -1.213 -0.169 -2.061", "Si 0.010 -0.649 -1.052", "Si -0.849 -1.647 0.899", "O 0.959 0.625 -0.632", "Si 1.264 1.883 0.386", "H -1.956 0.335 -1.693", "H 0.828 -1.554 -1.887", "H -1.585 -2.894 0.562", "H -1.786 -0.712 1.577", "H 0.251 -1.982 1.843", "H 0.711 3.131 -0.191", "H 2.731 2.011 0.545", "H 0.635 1.622 1.704"], "the reactants' complex": ["O -0.877 1.281 0.602", "Si 0.510 1.787 -0.142", "Si 0.036 2.576 -2.306", "O 1.597 0.555 -0.243", "Si 2.031 -0.880 -0.925", "H 1.092 2.808 0.757", "F -1.233 -2.831 0.178", "O -0.044 -2.412 2.222", "O -0.748 0.015 3.035", "O -2.282 -0.501 -0.773", "H -1.449 0.635 0.090", "H -0.591 1.492 -3.110", "H -0.902 3.728 -2.253", "H 1.283 3.008 -2.993", "H 3.327 -0.705 -1.621", "H 0.998 -1.315 -1.897", "H 2.174 -1.896 0.143", "H -0.709 -2.647 1.050", "H -0.261 -1.490 2.554", "H 0.913 -2.418 2.059", "H -0.791 0.544 2.202", "H -0.087 0.461 3.587", "H -1.915 -1.370 -0.498", "H -2.071 -0.424 -1.717"], "saddle 1": ["O -0.448 -1.008 0.479", "Si 0.898 -0.823 -0.535", "Si 1.901 1.307 -0.600", "O -0.001 -0.734 -2.027", "Si -0.915 0.294 -2.900", "H 1.609 -2.060 -0.935", "F 1.958 -0.982 1.064", "O -2.946 -1.325 -0.602", "O 1.505 0.183 3.236", "O -0.819 0.370 2.630", "H -1.312 -1.134 0.016", "H 1.425 2.175 -1.718", "H 1.658 2.064 0.661", "H 3.381 1.197 -0.753", "H -0.119 0.914 -3.993", "H -2.045 -0.444 -3.521", "H -1.475 1.391 -2.064", "H -0.743 -0.148 1.754", "H -3.010 -1.968 -1.326", "H -3.541 -1.670 0.082", "H 1.960 1.043 3.265", "H 1.799 -0.278 2.377", "H -1.072 1.279 2.395", "H 0.352 0.359 3.016"], "intermediate 1": ["O 1.197 -0.821 -0.649", "Si -0.136 -1.640 0.818", "Si -0.996 -2.814 -1.020", "O -0.645 -0.080 1.044", "Si -1.799 0.782 1.833", "H 1.152 -1.987 1.450", "F -1.110 -2.359 2.010", "O 2.802 0.878 0.675", "O 1.106 2.864 -0.162", "O -0.139 1.159 -2.008", "H 0.731 -0.172 -1.233", "H -0.040 -3.879 -1.433", "H -2.297 -3.469 -0.711", "H -1.200 -1.915 -2.189", "H -1.679 0.614 3.302", "H -1.599 2.210 1.487", "H -3.155 0.357 1.405", "H 1.884 -0.269 -0.180", "H 0.601 2.334 -0.819", "H 3.684 1.044 0.310", "H 0.457 3.096 0.520", "H 2.261 1.669 0.425", "H -1.102 1.065 -1.927", "H 0.022 1.334 -2.949"], "saddle 2": ["O 0.705 -1.100 -0.124", "Si -0.472 0.013 -0.560", "Si -1.232 0.224 -2.766", "O -0.791 1.209 0.555", "Si -1.897 1.430 1.756", "H 0.776 0.971 -1.160", "F -1.781 -0.987 -0.036", "O 2.457 1.867 -0.009", "O 2.879 -0.302 1.294", "O -0.537 -3.346 0.900", "H 0.354 -1.955 0.224", "H -0.174 -0.285 -3.685", "H -2.505 -0.470 -3.111", "H -1.407 1.673 -3.071", "H -3.279 1.436 1.216", "H -1.613 2.747 2.374", "H -1.783 0.374 2.792", "H -0.525 -4.137 0.339", "H 1.543 1.418 -0.606", "H 3.676 -0.784 1.024", "H 2.103 2.554 0.584", "H 2.126 -0.731 0.810", "H 2.747 1.078 0.580", "H -1.371 -2.896 0.680"], "the products' complex": ["O 0.590 -0.885 -1.137", "Si -1.004 -0.585 -1.267", "Si -1.424 0.655 -3.200", "O -1.592 0.140 0.065", "Si -1.366 1.040 1.431", "H -1.306 -3.050 1.658", "F -1.792 -2.004 -1.344", "O 2.581 0.532 1.891", "O 2.177 1.441 -0.680", "O 1.568 -1.864 1.080", "H 0.957 -1.318 -0.297", "H -2.885 0.883 -3.341", "H -0.732 1.964 -3.082", "H -0.917 -0.064 -4.396", "H -0.468 2.181 1.135", "H -0.767 0.194 2.489", "H -2.691 1.535 1.867", "H 0.840 -2.156 1.650", "H -1.363 -2.469 2.147", "H 1.640 0.671 -0.965", "H 2.031 1.020 2.521", "H 1.573 2.198 -0.741", "H 2.435 0.975 1.019", "H 1.915 -1.032 1.496"], "saddle 3": ["O 0.822 0.356 -0.719", "Si -0.205 -0.902 -0.213", "Si -0.354 -2.803 -1.585", "O 0.920 -1.489 0.964", "Si 2.539 -1.679 1.046", "H -1.252 -0.583 0.785", "F -1.489 -0.173 -1.488", "O -1.523 2.732 1.302", "O -2.532 2.000 -0.769", "O 1.038 2.295 1.165", "H 0.486 0.843 -1.487", "H -0.049 -2.474 -3.007", "H -1.735 -3.368 -1.564", "H 0.567 -3.908 -1.189", "H 2.853 -2.687 2.091", "H 3.225 -0.410 1.405", "H 3.104 -2.153 -0.248", "H -2.120 1.126 -1.088", "H -1.900 2.213 2.033", "H -0.521 2.554 1.304", "H -2.017 2.352 0.251", "H -2.362 2.665 -1.458", "H 1.076 1.564 0.497", "H 1.431 1.929 1.972"], "intermediate 2": ["O 1.082 0.932 1.715", "Si -0.496 1.301 1.191", "Si -0.859 1.910 -1.056", "O -0.784 -0.480 0.872", "Si -2.025 -1.362 1.505", "H -1.593 1.300 2.201", "F -0.205 3.012 1.539", "O 0.477 -1.132 -3.150", "O 0.829 -1.702 -0.640", "O 2.872 -0.556 0.362", "H 1.552 1.730 2.004", "H -1.412 0.832 -1.926", "H 0.417 2.356 -1.689", "H -1.801 3.063 -1.159", "H -1.943 -1.426 2.987", "H -3.343 -0.784 1.135", "H -1.928 -2.735 0.950", "H 2.283 0.008 0.932", "H -0.280 -0.529 -3.239", "H 1.229 -0.641 -3.519", "H 0.125 -1.203 -0.056", "H 1.731 -1.327 -0.318", "H 0.698 -1.451 -1.616", "H 3.376 -1.114 0.975"], "saddle 4": ["O 0.571 -1.771 0.167", "Si -0.381 -0.759 -0.769", "Si 0.015 -0.431 -3.050", "O -1.297 0.363 0.075", "Si -2.949 0.499 0.228", "H 0.942 0.352 -0.704", "F -1.654 -1.879 -0.928", "O 2.177 1.176 0.981", "O 2.574 -1.248 1.970", "O -0.097 1.936 2.109", "H 0.182 -2.648 0.320", "H -0.109 1.024 -3.339", "H 1.422 -0.825 -3.340", "H -0.877 -1.170 -3.985", "H -3.596 0.451 -1.103", "H -3.197 1.815 0.860", "H -3.492 -0.574 1.094", "H -0.559 1.451 1.391", "H 1.491 0.707 0.029", "H 3.398 -1.682 1.699", "H 1.439 1.567 1.532", "H 1.891 -1.552 1.325", "H 2.453 0.332 1.448", "H -0.345 2.865 1.989"]}, "run_times": ["search by a learned potential (OrbMol-v2) plus a model of solvation (24 atoms): 531 s on 32 vCPUs (AMD EPYC).", "convergence of saddles, with the descents to their ends, by B3LYP-D4 in C-PCM water, in PySCF, 4 runs (24 atoms): 511 to 699 s each on 8 vCPUs (AMD EPYC).", "relaxation of the lowest candidates by B3LYP-D4 in C-PCM water, in PySCF, 4 runs (24 atoms): 334 to 659 s each on 8 vCPUs (AMD EPYC).", "vibrations by B3LYP-D4 in C-PCM water, in PySCF, 9 runs (13 to 24 atoms): 105 to 716 s each on 16 vCPUs (AMD EPYC, Intel Xeon).", "search by a learned potential (OrbMol-v2) plus a model of solvation, 3 runs (11 to 13 atoms): 94 to 238 s each on 16 vCPUs (AMD EPYC).", "relaxation of the lowest candidates by B3LYP-D4 in C-PCM water, in PySCF, 5 runs (2 to 13 atoms): 12 to 179 s each on 4 vCPUs (AMD EPYC).", "vibrations by B3LYP-D4 in C-PCM water, in PySCF, 4 runs (2 to 13 atoms): 4 to 256 s each on 4 vCPUs (AMD EPYC).", "search by a learned potential (OrbMol-v2) plus a model of solvation, 2 runs (2 atoms): 11 to 13 s each on 4 vCPUs (AMD EPYC).", "def2-TZVPD single points in PySCF, in four functionals in SMD water, and in ωB97M-V also in C-PCM and a vacuum, 13 runs (2 to 24 atoms): 5 to 748 s each on 4 vCPUs (AMD EPYC, Intel Xeon)."]}